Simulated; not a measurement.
{"formula": "AuIn5Se8", "space_group": "C2", "property": "relaxed structure and formation energy", "method": {"name": "r²SCAN+rVV10", "program": "dft"}, "notes": ["A learned potential took the relaxation's first steps, and DFT finished it. No distortion of lower symmetry was looked for, except any that an order of spins or orbitals brings, so the crystal may be unstable against one.", "The values with spin–orbit coupling rest on a further run, with no atom moved. All the others leave it out.", "The hull is built from a list of measured and predicted phases of these elements, in the same method. Most of those were relaxed by a learned potential and then loosely by DFT, which in a few left the potential's cell as it was.", "In our tests the cohesive energies of 22 transition metals missed by 0.4 eV per atom on average, and a compound carries its elements' errors in proportion.", "A label such as In1 counts that element's sites, in the structure's order.", "The formation energy is relative to fcc Au, fcc In and trigonal Se."], "caution": "Some of these results are doubtful; see the notes after them.", "values": {"formation_energy_eV_per_atom": -0.583, "energy_above_hull_meV_per_atom": 25, "cohesive_energy_eV_per_atom": 3.34, "band_gap_eV": 0.26, "gap_is_direct": true, "least_direct_gap_eV": 0.26, "density_g_per_cm3": 5.92, "volume_Å3_per_atom": 28.11, "magnetic_order": "none", "formation_energy_with_spin_orbit_eV_per_atom": -0.581, "band_gap_with_spin_orbit_eV": 0.22, "least_direct_gap_with_spin_orbit_eV": 0.22, "dimensions_of_bonding": 3, "is_polar": true, "nearest_neighbours_Å": {"In–Se": 2.56, "Au–Se": 2.58}, "neighbours": {"Au": "4 Se (2 at 2.58 and 2 at 2.62 Å) [AuSe₄ tetrahedron, angles 100 to 114°]", "In1, In2, In3 and In4": "4 Se at 2.56 to 2.67 Å [InSe₄ tetrahedron, angles 99 to 120°]", "Se1 and Se4": "3 In at 2.61 to 2.67 Å", "Se2 and Se3": "2 In at 2.56 to 2.57 Å and 1 Au at 2.58 to 2.62 Å"}, "shortest_distances_of_other_pairs_Å": {"In–In": 3.91, "Au–In": 3.93}, "lowest_mixture_of_other_formulas": [{"formula": "In2Se3", "space_group": "I4_1/amd", "share_of_atoms": 0.893, "formation_energy_eV_per_atom": -0.674, "structure_is_by_analogy": true}, {"formula": "AuSe", "space_group": "C2/m", "share_of_atoms": 0.071, "formation_energy_eV_per_atom": -0.088, "structure_is_from": "the Materials Project"}, {"formula": "Au", "share_of_atoms": 0.036}], "energy_above_that_mixture_meV_per_atom": 25}, "structure": {"cell": {"a": 8.226, "b": 11.602, "c": 8.246, "beta": 90.37}, "sites": [["Au", "2a", 0, 0, 0], ["In", "2a", 0, 0.479, 0], ["In", "2b", 0, 0.489, 0.5], ["In", "2b", 0, 1.0041, 0.5], ["In", "4c", 0.2374, 0.2408, 0.2398], ["Se", "4c", 0.0162, 0.6253, 0.2478], ["Se", "4c", 0.0344, 0.1327, 0.7508], ["Se", "4c", 0.2428, 0.8553, 0.0261], ["Se", "4c", 0.2442, 0.8569, 0.481]], "relaxed_in": "r²SCAN+rVV10", "before_relaxation": {"source": "a guess, made by putting other elements into another crystal's structure, and relaxing or resizing it with learned potentials", "space_group": "C2", "cell": {"a": 8.337, "b": 11.667, "c": 8.362, "beta": 90.48}, "sites": [["Au", "2a", 0, 0, 0], ["In", "2a", 0, 0.4745, 0], ["In", "2b", 0, 0.4877, 0.5], ["In", "2b", 0, 0.9989, 0.5], ["In", "4c", 0.2381, 0.2373, 0.2439], ["Se", "4c", 0.0121, 0.6202, 0.2472], ["Se", "4c", 0.0282, 0.1267, 0.748], ["Se", "4c", 0.2433, 0.8535, 0.0161], ["Se", "4c", 0.2455, 0.8556, 0.4831]]}}, "notes_on_the_results": {"notes": ["With a gap as narrow as this crystal's, r²SCAN+rVV10 can put the wrong valley lowest, as it does in Ge.", "Through its 4 Se, Au shares corners with 8 In. Through their 4 Se, In1, In3 and In4 each share corners with 2 Au and 6 In (In–Se–In 99 to 108°). Through its 4 Se, In2 shares corners with 8 In (In–Se–In 102 to 106°).", "Another structure of this formula, one built by analogy with a form of AgIn₅Se₈, in space group P-42m, lies 1 meV per atom above the crystal, which counts as a tie, and has nearly the same volume.", "The relaxed crystal is itself among the listed phases, one built by analogy with a form of AgIn₅Se₈.", "No moments survive from a start with parallel spins.", "The band gap is direct, at Γ.", "Spin–orbit coupling changes the gap by at most a third, and on average narrows the direct gaps by under a third of the least one, so the bands are taken not to be inverted by it.", "In r²SCAN+rVV10, a gap as narrow as this crystal's is often half the real one, or less."], "on_the_method": {"known_error": "On compounds with a large volume per atom in our tests, it missed measured formation enthalpies by 0.06 eV per atom and volumes by 1.7% on average. Its competing phases and elements may have used any of our builds. Put on one zero, their energies agreed within 0.13 meV per atom in nine of ten, but about one magnetic run in fifty ended in another state."}}, "run_times": {"relaxation_and_ground_state": ["The learned potential PET-MAD, first guess at the structure, which DFT may not use (14 atoms): 10 s on 4 vCPUs (Intel Xeon).", "r²SCAN+rVV10 single point, 3 runs (14 atoms): from 20 s (36 k-points, light settings) to 31 s (24 k-points, spin-polarised) on 4 vCPUs (AMD EPYC), summing to 71 s.", "r²SCAN+rVV10 single point, 2 runs (14 atoms): 11 s (36 k-points, spin-polarised, light settings) and 18 s (128 k-points) on 16 vCPUs (AMD EPYC).", "r²SCAN+rVV10 relaxation (14 atoms, 48 k-points, 6 steps): 20 s on 16 vCPUs (AMD EPYC).", "r²SCAN+rVV10 single point with band energies, 3 runs (14 atoms, 63 k-points): from 10 s (bands at 5 k-points) to 29 s (bands at 113 k-points) on 16 vCPUs (AMD EPYC), summing to 53 s.", "r²SCAN+rVV10 single point with band energies (14 atoms, 63 k-points, bands at 1 k-point): 40 s on 4 vCPUs (AMD EPYC).", "r²SCAN+rVV10+SOC single point with band energies, 2 runs (14 atoms, 36 k-points): 30 s (bands at 10 k-points) and 30 s (with a search for the band edges over many further k-points) on 16 vCPUs (AMD EPYC).", "Together these used 51 vCPU-minutes."]}}